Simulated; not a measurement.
{"formula": "NdMoO4Br", "space_group": "P-1", "property": "effective masses", "method": {"name": "r²SCAN without spin–orbit coupling or phonons, as the bare bands' conductivity masses, averaged over each edge's carriers at 300 K", "program": "Our DFT code and BoltzTraP2 26.3.1", "known_error": "We have no test with 4f electrons in the core, and in our tests against HSE06 with spin–orbit coupling, r²SCAN's mean masses were 8% off for the electrons of 12 semiconductors and 13% off for the holes of nine, which were mostly too light."}, "notes": ["A carrier's mass is the harmonic mean over directions.", "The distance to the next band is the least at one k-point, among the states within 0.1 eV of the edge.", "Real 4f levels, which are left out, can lie within the gap, and then take the place of a band edge.", "Values are capped at 50 mₑ. A heavier mass is only rough, and the interpolation's noise can make it far too light.", "Coordinates of k are in the reciprocal axes of the conventional cell.", "The remaining notes are on the crystal's structure and ground state.", "Nd is calculated as trivalent, with its 4f electrons held in the core, so their moment and levels are left out. Its PAW file is pslibrary's, regenerated with an added f projector that was set by agreement with VASP.", "The gap in r²SCAN is usually too narrow, but the 4f levels that are left out, above all Pr's and Tb's, can really lie inside a wide gap, and make the real one narrower still."], "values": {"electron_mass_mₑ": 1.4, "electron_masses_by_direction_mₑ": {"at 19° from the normal to the ab plane": 1.1, "at 10° from the normal to the ac plane": 1.6, "at 11° from a": 1.8}, "electron_density_of_states_mass_mₑ": 1.4, "effective_density_of_conduction_states_at_300_K_per_cm3": 4.2e+19, "conduction_bottom_at": "zone-boundary point k = (0.5, 0, −0.5)", "distance_to_the_next_conduction_band_eV": 0.29, "hole_mass_mₑ": 1.7, "hole_masses_by_direction_mₑ": {"along a": 0.57, "at 5° from b": "over 50", "at 5° from the normal to the ab plane": "over 50"}, "hole_density_of_states_mass_mₑ": 5.9, "effective_density_of_valence_states_at_300_K_per_cm3": 3.6e+20, "valence_top_at": "zone-boundary point k = (0, 0.5, −0.5)", "distance_to_the_next_valence_band_eV": 0.53}, "structure": {"cell": {"a": 6.975, "b": 7.435, "c": 11.295, "alpha": 106.49, "beta": 106.85, "gamma": 92.25}, "sites": [["Nd", "2i", 0.1032, 0.3577, 0.2319], ["Nd", "2i", 0.1428, 0.1256, 0.731], ["Mo", "2i", 0.2343, 0.8191, 0.1341], ["Mo", "2i", 0.2745, 0.5895, 0.6314], ["O", "2i", 0.109, 0.021, 0.1794], ["O", "2i", 0.1246, 0.6628, 0.1994], ["O", "2i", 0.1635, 0.7932, 0.6972], ["O", "2i", 0.1761, 0.7326, 0.9652], ["O", "2i", 0.1815, 0.509, 0.4612], ["O", "2i", 0.19, 0.4295, 0.7025], ["O", "2i", 0.4629, 0.3683, 0.3218], ["O", "2i", 0.4957, 0.8685, 0.2066], ["Br", "2i", 0.2449, 0.0338, 0.4827], ["Br", "2i", 0.3056, 0.288, 0.0196]], "relaxed_in": "r²SCAN", "starting_structure": "a calculated one from the Materials Project"}, "ground_state": {"method": "r²SCAN", "program": "our DFT code", "energy_above_hull_meV_per_atom": 0, "magnetic_order_without_4f_moments": "none"}, "notes_on_the_results": {"notes": ["Holes, whose edge lies at the zone-boundary point k = (0, 0.5, −0.5): 0.57 mₑ along a, 370 at 5° from b and 1200 at 5° from the normal to the ab plane, with a harmonic mean of 1.71. Their density-of-states mass, with all bands and valleys, is 5.91 mₑ. At the edge's own wavevector, the next band lies 0.67 eV lower. Among the states within 0.1 eV of the edge, that vertical distance falls to about 0.53 eV."]}, "run_times": {"this_property": ["Our DFT code, r²SCAN single point with band energies, 5 runs (28 atoms, 24 k-points): from 19 s (bands at 61 k-points) to 63 s (bands at 320 k-points) on 16 vCPUs (AMD EPYC), summing to 3.5 min.", "BoltzTraP2, band interpolation and Boltzmann transport (28 atoms, 5 bands, 581 irreducible k-points): 4 s on 4 vCPUs (AMD EPYC).", "Together these used 57 vCPU-minutes."]}}